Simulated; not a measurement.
{"formula": "C15H19AgBrN3O", "space_group": "P-1", "property": "electric field gradients and quadrupole couplings", "method": {"name": "r²SCAN+rVV10", "program": "dft", "known_error": "In our tests on 74 crystals, 83 quadrupole couplings of various elements lay typically 10% from the measured ones, and within 25% four times in five, though small ones can be far off."}, "notes": ["The gradients are for atoms at rest. Vzz is the tensor's principal value of largest size. A coupling is the size of eQVzz/h, for the isotope's tabulated quadrupole moment Q (Stone, IAEA, INDC(NDS)-0833, 2021). A site's number counts its element's sites in the structure's order.", "Our tests had no ²H, and no ¹⁴N in a molecule. Where water or a CH₃, NH₃ or NH₄ group turns, a measured coupling is an average, and can be far smaller.", "The remaining notes are on the crystal's structure and ground state.", "r²SCAN+rVV10 puts Cu's and Ag's filled d levels too high, so such a compound's gap is typically 0.6 to 1.1 eV too narrow, and can close."], "structure": {"cell": {"a": 5.325, "b": 11.153, "c": 13.295, "alpha": 77.53, "beta": 88.83, "gamma": 86.91}, "sites": [["Ag", "2i", 0.1816, 0.3721, 0.4468], ["C", "2i", 0.0851, 0.7808, 0.8937], ["C", "2i", 0.1156, 0.6537, 0.9269], ["C", "2i", 0.2367, 0.8976, 0.1409], ["C", "2i", 0.2541, 0.8439, 0.8234], ["C", "2i", 0.2893, 0.9259, 0.5636], ["C", "2i", 0.2862, 0.665, 0.1914], ["C", "2i", 0.3187, 0.5903, 0.8914], ["C", "2i", 0.3275, 0.7528, 0.3768], ["C", "2i", 0.36, 0.2112, 0.8931], ["C", "2i", 0.3845, 0.1547, 0.3015], ["C", "2i", 0.4176, 0.7856, 0.1814], ["C", "2i", 0.4542, 0.7801, 0.7854], ["C", "2i", 0.4575, 0.2297, 0.4629], ["C", "2i", 0.4874, 0.6534, 0.8207], ["C", "2i", 0.4988, 0.8035, 0.286], ["O", "2i", 0.3188, 0.1399, 0.7028], ["N", "2i", 0.2082, 0.9011, 0.4789], ["N", "2i", 0.366, 0.8049, 0.4648], ["N", "2i", 0.4913, 0.8497, 0.6004], ["H", "2i", -0.0194, 0.605, 0.9805], ["H", "2i", 0.0724, 0.1698, 0.078], ["H", "2i", 0.0731, 0.9006, 0.1913], ["H", "2i", 0.1147, 0.6607, 0.2379], ["H", "2i", 0.1295, 0.7695, 0.3559], ["H", "2i", 0.1708, 0.8917, 0.0649], ["H", "2i", 0.2114, 0.999, 0.5982], ["H", "2i", 0.2023, 0.2034, 0.3049], ["H", "2i", 0.2195, 0.285, 0.8644], ["H", "2i", 0.2294, 0.9428, 0.7964], ["H", "2i", 0.2366, 0.6538, 0.1148], ["H", "2i", 0.27, 0.1237, 0.9053], ["H", "2i", 0.3356, 0.9827, 0.1326], ["H", "2i", 0.345, 0.4914, 0.9173], ["H", "2i", 0.3549, 0.0603, 0.2962], ["H", "2i", 0.3646, 0.6531, 0.3985], ["H", "2i", 0.3568, 0.3958, 0.2091], ["H", "2i", 0.4125, 0.5875, 0.2266], ["H", "2i", 0.4288, 0.2232, 0.9671], ["Br", "2i", 0.2019, 0.4952, 0.622]], "relaxed_in": "r²SCAN+rVV10", "starting_structure": "a measured one from the Crystallography Open Database"}, "values": {"sites": {"Ag": {"Vzz_1e21_V_per_m2": -23.2, "asymmetry": 0.5}, "C1": {"Vzz_1e21_V_per_m2": 2.92, "asymmetry": 0.16}, "C2": {"Vzz_1e21_V_per_m2": 2.9, "asymmetry": 0.19}, "C3": {"Vzz_1e21_V_per_m2": 1.01, "asymmetry": 0.29}, "C4": {"Vzz_1e21_V_per_m2": 2.92, "asymmetry": 0.11}, "C5": {"Vzz_1e21_V_per_m2": -2.55, "asymmetry": 0.14}, "C6": {"Vzz_1e21_V_per_m2": 0.98, "asymmetry": 0.2}, "C7": {"Vzz_1e21_V_per_m2": 3.0, "asymmetry": 0.13}, "C8": {"Vzz_1e21_V_per_m2": 3.37, "asymmetry": 0.25}, "C9": {"Vzz_1e21_V_per_m2": 0.72, "asymmetry": 0.05}, "C10": {"Vzz_1e21_V_per_m2": 3.6, "asymmetry": 0.33}, "C11": {"Vzz_1e21_V_per_m2": -0.59, "asymmetry": 0.24}, "C12": {"Vzz_1e21_V_per_m2": 2.45, "asymmetry": 0.6}, "C13": {"Vzz_1e21_V_per_m2": -4.47, "asymmetry": 0.46}, "C14": {"Vzz_1e21_V_per_m2": 3.05, "asymmetry": 0.11}, "C15": {"Vzz_1e21_V_per_m2": 5.6, "asymmetry": 0.19}, "O": {"Vzz_1e21_V_per_m2": -17.5, "asymmetry": 0.3, "isotope": "17O", "quadrupole_coupling_size_MHz": 10.9, "highest_NQR_line_MHz": 3.2}, "N1": {"Vzz_1e21_V_per_m2": -8.92, "asymmetry": 0.72, "isotope": "14N", "quadrupole_coupling_size_MHz": 4.41, "highest_NQR_line_MHz": 4.1}, "N2": {"Vzz_1e21_V_per_m2": -6.52, "asymmetry": 0.72, "isotope": "14N", "quadrupole_coupling_size_MHz": 3.22, "highest_NQR_line_MHz": 3.0}, "N3": {"Vzz_1e21_V_per_m2": -4.74, "asymmetry": 0.15, "isotope": "14N", "quadrupole_coupling_size_MHz": 2.34, "highest_NQR_line_MHz": 1.85}, "H1": {"Vzz_1e21_V_per_m2": 2.91, "asymmetry": 0.06, "isotope": "2H", "quadrupole_coupling_size_MHz": 0.201, "highest_NQR_line_MHz": 0.154}, "H2": {"Vzz_1e21_V_per_m2": 2.9, "asymmetry": 0.06, "isotope": "2H", "quadrupole_coupling_size_MHz": 0.2, "highest_NQR_line_MHz": 0.153}, "H3": {"Vzz_1e21_V_per_m2": 2.71, "asymmetry": 0.04, "isotope": "2H", "quadrupole_coupling_size_MHz": 0.188, "highest_NQR_line_MHz": 0.142}, "H4": {"Vzz_1e21_V_per_m2": 2.74, "asymmetry": 0.03, "isotope": "2H", "quadrupole_coupling_size_MHz": 0.19, "highest_NQR_line_MHz": 0.144}, "H5": {"Vzz_1e21_V_per_m2": 2.64, "asymmetry": 0.1, "isotope": "2H", "quadrupole_coupling_size_MHz": 0.182, "highest_NQR_line_MHz": 0.141}, "H6": {"Vzz_1e21_V_per_m2": 2.78, "asymmetry": 0.03, "isotope": "2H", "quadrupole_coupling_size_MHz": 0.192, "highest_NQR_line_MHz": 0.145}, "H7": {"Vzz_1e21_V_per_m2": 2.78, "asymmetry": 0.07, "isotope": "2H", "quadrupole_coupling_size_MHz": 0.192, "highest_NQR_line_MHz": 0.147}, "H8": {"Vzz_1e21_V_per_m2": 2.67, "asymmetry": 0.05, "isotope": "2H", "quadrupole_coupling_size_MHz": 0.185, "highest_NQR_line_MHz": 0.141}, "H9": {"Vzz_1e21_V_per_m2": 2.79, "asymmetry": 0.02, "isotope": "2H", "quadrupole_coupling_size_MHz": 0.193, "highest_NQR_line_MHz": 0.146}, "H10": {"Vzz_1e21_V_per_m2": 2.77, "asymmetry": 0.07, "isotope": "2H", "quadrupole_coupling_size_MHz": 0.192, "highest_NQR_line_MHz": 0.147}, "H11": {"Vzz_1e21_V_per_m2": 2.79, "asymmetry": 0.03, "isotope": "2H", "quadrupole_coupling_size_MHz": 0.193, "highest_NQR_line_MHz": 0.146}, "H12": {"Vzz_1e21_V_per_m2": 2.83, "asymmetry": 0.03, "isotope": "2H", "quadrupole_coupling_size_MHz": 0.196, "highest_NQR_line_MHz": 0.148}, "H13": {"Vzz_1e21_V_per_m2": 2.76, "asymmetry": 0.03, "isotope": "2H", "quadrupole_coupling_size_MHz": 0.191, "highest_NQR_line_MHz": 0.145}, "H14": {"Vzz_1e21_V_per_m2": 2.88, "asymmetry": 0.07, "isotope": "2H", "quadrupole_coupling_size_MHz": 0.199, "highest_NQR_line_MHz": 0.153}, "H15": {"Vzz_1e21_V_per_m2": 2.73, "asymmetry": 0.06, "isotope": "2H", "quadrupole_coupling_size_MHz": 0.189, "highest_NQR_line_MHz": 0.144}, "H16": {"Vzz_1e21_V_per_m2": 2.58, "asymmetry": 0.09, "isotope": "2H", "quadrupole_coupling_size_MHz": 0.179, "highest_NQR_line_MHz": 0.138}, "H17": {"Vzz_1e21_V_per_m2": 2.83, "asymmetry": 0.07, "isotope": "2H", "quadrupole_coupling_size_MHz": 0.195, "highest_NQR_line_MHz": 0.15}, "H18": {"Vzz_1e21_V_per_m2": 2.72, "asymmetry": 0.03, "isotope": "2H", "quadrupole_coupling_size_MHz": 0.188, "highest_NQR_line_MHz": 0.143}, "H19": {"Vzz_1e21_V_per_m2": 2.75, "asymmetry": 0.03, "isotope": "2H", "quadrupole_coupling_size_MHz": 0.19, "highest_NQR_line_MHz": 0.144}, "Br": {"Vzz_1e21_V_per_m2": 17.1, "asymmetry": 0.34, "Vzz_axis": "towards a neighbouring Ag", "isotope": "79Br", "quadrupole_coupling_size_MHz": 128, "highest_NQR_line_MHz": 65.1}}}, "ground_state": {"method": "r²SCAN+rVV10", "program": "dft", "energy_above_hull_meV_per_atom": 200, "magnetic_order": "none"}, "notes_on_the_results": {"notes": ["By Löwdin's projections, Br's p orbital along the axis of Vzz holds 1.78 electrons, and the two across it 1.93 each on average. These counts move charge from anions to cations, so they compare only between sites with like neighbours, and to about 0.03 electron. In our tests an imbalance of under 0.2 electron followed the gradient poorly."]}, "run_times": {"this_property": ["r²SCAN+rVV10 single point with electric field gradients (80 atoms, 60 k-points): 45 s on 16 vCPUs (Intel Xeon).", "r²SCAN+rVV10 single point (80 atoms, 60 k-points): 61 s on 16 vCPUs (Intel Xeon).", "Together these used 28 vCPU-minutes."]}}